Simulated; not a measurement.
{"formula": "RbH3", "space_group": "R3m", "property": "band gap", "method": {"name": "HSE06, without phonons or spin–orbit coupling, but for the values that name the coupling", "program": "dft", "known_error": "In our tests on crystals other than halides to which it gave 4 to 6 eV, HSE06 missed 14 measured band gaps by 0.4 eV on average, nearly always too narrow, and 28 edges of absorption by as much, either way."}, "notes": ["HSE06's band edges were sought on its k-mesh, at points where the ground state's bands lie at or near their edges, and where its own levels pointed to a narrower gap. So a place that symmetry doesn't fix is usually taken from those bands, and is only rough.", "Coordinates of k are in the reciprocal axes of the conventional cell."], "values": {"band_gap_eV": 4.38, "gap_type": "indirect", "valence_top_at": "Γ", "conduction_bottom_at": "near k = (0.04, 0.43, 0.06)", "least_direct_gap_eV": 4.52, "least_direct_gap_at": "near k = (0.04, 0.4, 0.09)", "band_gap_with_spin_orbit_eV": 4.37}, "structure": {"cell": {"a": 4.733, "c": 11.521}, "sites": [["Rb", "3a", 0, 0, 0], ["H", "3a", 0, 0, 0.2501], ["H", "3a", 0, 0, 0.4266], ["H", "3a", 0, 0, 0.4925]], "relaxed_in": "r²SCAN", "starting_structure": "a calculated one from the Alexandria database"}, "ground_state": {"method": "r²SCAN", "program": "dft", "energy_above_hull_meV_per_atom": 53, "band_gap_eV": 3.71, "magnetic_order": "none"}, "notes_on_the_results": {"notes": ["The gap with spin–orbit coupling is HSE06's, less the 0.01 eV that the coupling takes from the gap in r²SCAN on this structure.", "The remaining notes are on the crystal's structure and ground state.", "The crystal's relaxation began in space group Cm with 4 atoms in the primitive cell, and ended within 0.03 Å of the higher symmetry of space group R3m."]}, "run_times": {"this_property": ["HSE06 single point with band energies (4 atoms, 4×4×4 k-mesh, bands at 5 k-points): 6 s on 16 vCPUs (Intel Xeon).", "r²SCAN+SOC single point with band energies (4 atoms, 5×5×5 k-mesh, with a search for the band edges over many further k-points): 6 s on 16 vCPUs (Intel Xeon).", "Together these used 3.2 vCPU-minutes.", "Of these, the runs added for a study of the band edges with spin–orbit coupling (methods run: r²SCAN+SOC) used 96 vCPU-seconds.", "A calculation may also rest on runs that weren't added for it."]}}